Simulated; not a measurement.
{"formula": "FrHS2O6F2", "space_group": "C2/c", "property": "relaxed structure and formation energy", "method": {"name": "r²SCAN", "program": "dft", "known_error": "On oxides and halides in our tests, it missed measured formation enthalpies by 0.07 eV per atom and volumes by 1% on average."}, "notes": ["The values with spin–orbit coupling rest on a further run, with no atom moved. All the others leave it out.", "The hull is built from a list of measured and predicted phases of these elements, in the same method. Most of those were relaxed by a learned potential and then loosely by DFT, which in a few left the potential's cell as it was.", "A label such as O1 counts that element's sites, in the structure's order.", "Our list of phases has no other structure of this formula, so none was compared.", "Nearly all the compounds of Fr from which the hull is built are copies of like elements' compounds, so a missing competing phase is likelier than usual.", "Francium has no stable isotope, so this crystal is radioactive.", "The gap in r²SCAN is typically 20 to 30% too narrow, by our tests."], "values": {"formation_energy_eV_per_atom": -1.686, "energy_above_hull_meV_per_atom": 0, "band_gap_eV": 6.44, "gap_is_direct": true, "least_direct_gap_eV": 6.44, "density_g_per_cm3": 3.5, "volume_Å3_per_atom": 16.69, "magnetic_order": "none", "formation_energy_with_spin_orbit_eV_per_atom": -1.686, "band_gap_with_spin_orbit_eV": 6.42, "least_direct_gap_with_spin_orbit_eV": 6.42, "dimensions_of_bonding": 3, "is_polar": false, "nearest_neighbours_Å": {"H–O": 1.2, "S–O": 1.43, "S–F": 1.59, "Fr–O": 3.2}, "neighbours": {"Fr": "10 O at 3.20 to 3.58 Å and 2 F at 3.33 Å", "H": "2 O at 1.20 Å (180° apart)", "S": "3 O (2 at 1.43 and 1 at 1.49 Å) and 1 F at 1.59 Å", "O1 and O2": "1 S at 1.43 Å and 2 Fr at 3.20 to 3.58 Å", "O3": "1 H at 1.20 Å, 1 S at 1.49 Å and 1 Fr at 3.47 Å", "F": "1 S at 1.59 Å and 1 Fr at 3.33 Å"}, "shortest_distances_of_other_pairs_Å": {"Fr–S": 3.96}, "lowest_mixture_of_other_formulas": [{"formula": "FrSO3F", "space_group": "P2_1/c", "share_of_atoms": 0.5, "formation_energy_eV_per_atom": -1.964, "structure_is_by_analogy": true}, {"formula": "H2SO4", "space_group": "C2/c", "share_of_atoms": 0.292, "formation_energy_eV_per_atom": -1.193, "structure_is_from": "the Materials Project"}, {"formula": "SO2F2", "space_group": "P4_12_12", "share_of_atoms": 0.208, "formation_energy_eV_per_atom": -1.636, "structure_is_from": "the Materials Project"}], "energy_above_that_mixture_meV_per_atom": -16}, "structure": {"cell": {"a": 13.908, "b": 7.782, "c": 9.627, "beta": 129.74}, "sites": [["Fr", "4e", 0, 0.1163, 0.25], ["H", "4c", 0.25, 0.25, 0], ["S", "8f", 0.1719, 0.3477, 0.7211], ["O", "8f", 0.0781, 0.2177, 0.6483], ["O", "8f", 0.2197, 0.3847, 0.6301], ["O", "8f", 0.227, 0.1649, 0.0797], ["F", "8f", 0.1043, 0.4803, 0.2053]], "relaxed_in": "r²SCAN", "before_relaxation": {"source": "a guess, made by putting other elements into another crystal's structure, with its cell estimated from like compounds, by learned potentials and a fit to DFT's volumes", "space_group": "C2/c", "cell": {"a": 13.544, "b": 7.812, "c": 9.532, "beta": 128.58}, "sites": [["Fr", "4e", 0, 0.1191, 0.25], ["H", "4c", 0.25, 0.25, 0], ["S", "8f", 0.1697, 0.3467, 0.7197], ["O", "8f", 0.0783, 0.2107, 0.6503], ["O", "8f", 0.216, 0.3919, 0.6238], ["O", "8f", 0.2263, 0.165, 0.0818], ["F", "8f", 0.0966, 0.4859, 0.2068]]}}, "notes_on_the_results": {"notes": ["DFT reaches this structure both by itself and after a learned potential has taken the relaxation's first steps. No distortion of lower symmetry was looked for, except any that an order of spins or orbitals brings, so the crystal may be unstable against one.", "The formation energy is relative to bcc Fr (a calculated form, as the solid has never been made), H₂ molecules, orthorhombic S₈, O₂ molecules and F₂ molecules.", "The relaxed crystal is itself among the listed phases, one built by analogy with a form of CsHS₂O₆F₂.", "No moments survive from a start with parallel spins.", "The band gap is direct, at Γ."]}, "run_times": {"relaxation_and_ground_state": ["The learned potential PET-MAD, first guess at the structure, which DFT may not use (24 atoms): 16 s on 4 vCPUs (Intel Xeon).", "r²SCAN single point, 3 runs (24 atoms): from 10 s (96 k-points) to 30 s (3×3×3 k-mesh, spin-polarised) on 16 vCPUs, summing to 56 s.", "r²SCAN single point (24 atoms, 18 k-points): 29 s on 4 vCPUs (Intel Xeon).", "r²SCAN relaxation, 2 runs (24 atoms): 30 s (18 k-points, 5 steps) and 37 s (3×3×3 k-mesh, 9 steps) on 16 vCPUs (AMD EPYC).", "r²SCAN single point with band energies, 2 runs (24 atoms, 3×3×3 k-mesh): 8 s (bands at 27 k-points) and 15 s (bands at 62 k-points) on 16 vCPUs (AMD EPYC).", "r²SCAN+SOC single point with band energies (24 atoms, 18 k-points, bands at 10 k-points): 79 s on 16 vCPUs (Intel Xeon).", "Together these used 63 vCPU-minutes."]}}